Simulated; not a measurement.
{"formula": "ScZr2Ir2", "space_group": "Cmcm", "property": "relaxed structure and formation energy", "method": {"name": "r²SCAN", "program": "our DFT code", "known_error": "On alloys and other crystals with few anions or none in our tests, it missed measured formation enthalpies by 0.05 eV per atom and volumes by 1.5% on average. Its competing phases and elements may have used any of our builds. Put on one zero, their energies agreed within 0.13 meV per atom in nine of ten, but about one magnetic run in fifty ended in another state."}, "notes": ["A learned potential took the relaxation's first steps, and DFT finished it. No distortion of lower symmetry was looked for, except any that an order of spins or orbitals brings, so the crystal may be unstable against one.", "The values with spin–orbit coupling rest on a further run, with no atom moved and the spins started along c. All the others leave it out. In our tests on six compounds, our DFT code and VASP differed by 0.01 eV per atom on average in the coupling's effect on the formation energy.", "The hull is built from a list of measured and predicted phases of these elements, in the same method. Most of those were relaxed by a learned potential and then loosely by DFT, which in a few left the potential's cell as it was.", "In our tests the cohesive energies of 22 transition metals missed by 0.4 eV per atom on average, and a compound carries its elements' errors in proportion.", "The states at the Fermi level are averaged over about 0.1 eV.", "A label such as Zr1 counts that element's sites, in the structure's order.", "The formation energy is relative to hcp Sc (ferromagnetic in r²SCAN, unlike the real metal; the moments lower that metal by about 40 meV per Sc atom), ω-Zr (lower in r²SCAN than its usual form) and fcc Ir.", "Our list of phases has no other structure of this formula, so none was compared."], "caution": "Some of these results are doubtful; see the notes after them.", "structure": {"cell": {"a": 3.424, "b": 23.229, "c": 4.608}, "sites": [["Sc", "4c", 0, 0.1438, 0.25], ["Zr", "4c", 0, 0.7585, 0.25], ["Zr", "4c", 0, 0.9504, 0.25], ["Ir", "4c", 0, 0.3557, 0.25], ["Ir", "4c", 0, 0.5465, 0.25]], "relaxed_in": "r²SCAN", "before_relaxation": {"source": "a calculated one from the Alexandria database", "space_group": "Cmcm", "cell": {"a": 3.419, "b": 23.397, "c": 4.632}, "sites": [["Sc", "4c", 0, 0.1442, 0.25], ["Zr", "4c", 0, 0.7571, 0.25], ["Zr", "4c", 0, 0.95, 0.25], ["Ir", "4c", 0, 0.3552, 0.25], ["Ir", "4c", 0, 0.5468, 0.25]]}}, "values": {"formation_energy_eV_per_atom": -0.804, "energy_above_hull_meV_per_atom": 105, "cohesive_energy_eV_per_atom": 6.73, "band_gap_eV": 0.0, "states_at_fermi_level_per_eV_per_atom": 0.46, "unenhanced_sommerfeld_coefficient_mJ_per_K2_per_mol_of_atoms": 1.08, "density_g_per_cm3": 11.09, "volume_Å3_per_atom": 18.33, "magnetic_order": "ferromagnetic", "kind_of_order_is_decided_in_this_method": false, "net_moment_μB_per_formula_unit": 0.3, "formation_energy_with_spin_orbit_eV_per_atom": -0.793, "band_gap_with_spin_orbit_eV": 0.0, "states_at_fermi_level_with_spin_orbit_per_eV_per_atom": 0.46, "dimensions_of_bonding": 3, "is_polar": false, "nearest_neighbours_Å": {"Zr–Ir": 2.79, "Sc–Ir": 2.84}, "neighbours": {"Sc": "6 Ir (2 at 2.84 and 4 at 2.87 Å), 6 Zr (2 at 3.17, 2 at 3.18 and 2 at 3.23 Å) and 2 Sc at 3.42 Å", "Zr1": "2 Ir at 2.83 Å, 6 Zr (4 at 2.90 and 2 at 3.42 Å) and 4 Sc (2 at 3.17 and 2 at 3.23 Å)", "Zr2": "8 Ir (2 at 2.79, 2 at 2.81 and 4 at 2.87 Å), 2 Sc at 3.18 Å and 4 Zr (2 at 3.26 and 2 at 3.42 Å)", "Ir1": "4 Zr (2 at 2.79 and 2 at 2.83 Å), 4 Sc at 2.87 Å and 2 Ir at 3.24 Å", "Ir2": "6 Zr (2 at 2.81 and 4 at 2.87 Å), 2 Sc at 2.84 Å and 4 Ir (2 at 3.16 and 2 at 3.24 Å)"}, "lowest_mixture_of_other_formulas": [{"formula": "Sc2Zr2Ir3", "space_group": "R-3m", "share_of_atoms": 0.7, "formation_energy_eV_per_atom": -0.97, "structure_is_from": "Alexandria"}, {"formula": "Zr2Ir", "space_group": "Pnma", "share_of_atoms": 0.3, "formation_energy_eV_per_atom": -0.765, "structure_is_from": "Alexandria"}], "energy_above_that_mixture_meV_per_atom": 105}, "notes_on_the_results": {"notes": ["Another state ties with parallel spins, which are shown by convention.", "The magnetic order is undecided, since the lowest states are too close to rank with confidence. DFT often gives a metal weak moments that the real one lacks, so this one's may not be real."]}, "run_times": {"relaxation_and_ground_state": ["The learned potential PET-MAD, first guess at the structure, which DFT may not use (10 atoms): 13 s on 4 vCPUs (AMD EPYC).", "Our DFT code, r²SCAN single point, 4 runs (10 atoms): from 13 s (160 k-points, light settings) to 54 s (160 k-points, spin-polarised, light settings) on 4 vCPUs (Intel Xeon), summing to 1.8 min.", "Our DFT code, r²SCAN single point, 10 runs (spin-polarised): from 12 s (10 atoms, 288 k-points, light settings) to 1.9 min (20 atoms, 144 k-points, light settings) on 16 vCPUs, summing to 7.6 min.", "Our DFT code, r²SCAN relaxation (10 atoms, 336 k-points, spin-polarised, 6 steps): 44 s on 16 vCPUs (Intel Xeon).", "Our DFT code, r²SCAN single point with band energies (10 atoms, 640 k-points, bands at 227 k-points, spin-polarised): 22 s on 16 vCPUs (AMD EPYC).", "Our DFT code, r²SCAN single point with density of states (10 atoms, 100 k-points, 800-point k-mesh for the density of states, spin-polarised): 26 s on 16 vCPUs (Intel Xeon).", "Our DFT code, r²SCAN+SOC single point with density of states (10 atoms, 100 k-points, 800-point k-mesh for the density of states): 61 s on 16 vCPUs (Intel Xeon).", "Together these used 2.9 vCPU-hours."]}}